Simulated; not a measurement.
{"formula": "Pb2ZnF6", "space_group": "P4_2/ncm", "property": "relaxed structure and formation energy", "method": {"name": "r²SCAN", "program": "dft", "known_error": "On oxides and halides in our tests, it missed measured formation enthalpies by 0.07 eV per atom and volumes by 1% on average. Its competing phases and elements may have used any of our builds. Put on one zero, their energies agreed within 0.13 meV per atom in nine of ten, but about one magnetic run in fifty ended in another state."}, "notes": ["A learned potential took the relaxation's first steps, and DFT finished it. No distortion of lower symmetry was looked for, except any that an order of spins or orbitals brings, so the crystal may be unstable against one.", "The values with spin–orbit coupling rest on a further run, with no atom moved. All the others leave it out. In our tests on four compounds of Pb, formation energies lay 0.12 eV per atom below measured enthalpies on average without the coupling, and 0.03 below with it.", "The hull is built from a list of measured and predicted phases of these elements, in the same method. Most of those were relaxed by a learned potential and then loosely by DFT, which in a few left the potential's cell as it was.", "Without spin–orbit coupling, which lowers free atoms of Tl, Pb, Bi and Po, the cohesive energy is too high.", "A label such as F1 counts that element's sites, in the structure's order.", "The formation energy is relative to fcc Pb, hcp Zn and F₂ molecules.", "Our list of phases has no other structure of this formula, so none was compared.", "Without spin–orbit coupling, the gap in r²SCAN of a halide of Tl or Pb is typically about 10% too narrow.", "With spin–orbit coupling a gap in r²SCAN is usually too narrow, so it needn't be nearer the real one than the gap without."], "caution": "Some of these results are doubtful; see the notes after them.", "structure": {"origin_choice": 2, "cell": {"a": 5.645, "c": 15.942}, "sites": [["Pb", "8i", 0.0101, 0.0101, 0.1556], ["Zn", "4c", 0, 0, 0.5], ["F", "4a", 0.75, 0.25, 0], ["F", "4b", 0.75, 0.25, 0.75], ["F", "4e", 0.25, 0.25, 0.2579], ["F", "4e", 0.25, 0.25, 0.4662], ["F", "8i", 0.0542, 0.0542, 0.6219]], "relaxed_in": "r²SCAN", "before_relaxation": {"source": "a calculated one from the Materials Project", "space_group": "P4_2/ncm", "origin_choice": 2, "cell": {"a": 5.648, "c": 15.904}, "sites": [["Pb", "8i", 0.0092, 0.0092, 0.1555], ["Zn", "4c", 0, 0, 0.5], ["F", "4a", 0.75, 0.25, 0], ["F", "4b", 0.75, 0.25, 0.75], ["F", "4e", 0.25, 0.25, 0.2583], ["F", "4e", 0.25, 0.25, 0.4658], ["F", "8i", 0.0535, 0.0535, 0.6224]]}}, "values": {"formation_energy_eV_per_atom": -2.576, "energy_above_hull_meV_per_atom": 0, "cohesive_energy_eV_per_atom": 3.95, "band_gap_eV": 4.41, "gap_is_direct": true, "least_direct_gap_eV": 4.41, "density_g_per_cm3": 7.76, "volume_Å3_per_atom": 14.11, "magnetic_order": "none", "formation_energy_with_spin_orbit_eV_per_atom": -2.491, "band_gap_with_spin_orbit_eV": 4.06, "least_direct_gap_with_spin_orbit_eV": 4.06, "dimensions_of_bonding": 3, "is_polar": false, "nearest_neighbours_Å": {"Zn–F": 1.99, "Pb–F": 2.49}, "neighbours": {"Pb": "7 F (6 at 2.49 to 2.53 and 1 at 2.84 Å) [4 more F at 3.18 to 3.24 Å]", "Zn": "6 F (2 at 1.99, 2 at 2.00 and 2 at 2.07 Å) [ZnF₆ octahedron]", "F1": "2 Zn at 2.00 Å (180° apart)", "F2 and F3": "4 Pb at 2.49 to 2.52 Å", "F4": "2 Zn at 2.07 Å (150° apart) and 2 Pb at 2.84 Å", "F5": "1 Zn at 1.99 Å and 2 Pb at 2.53 Å"}, "shortest_distances_of_other_pairs_Å": {"Pb–Zn": 3.72, "Pb–Pb": 3.83, "Zn–Zn": 3.99}, "lowest_mixture_of_other_formulas": [{"formula": "PbF2", "space_group": "Fm-3m", "share_of_atoms": 0.667, "formation_energy_eV_per_atom": -2.557, "structure_is_from": "the Materials Project"}, {"formula": "ZnF2", "space_group": "P4_2/mnm", "share_of_atoms": 0.333, "formation_energy_eV_per_atom": -2.591, "structure_is_from": "the Materials Project"}], "energy_above_that_mixture_meV_per_atom": -8}, "notes_on_the_results": {"notes": ["Through its 7 F, Pb shares a face with 1 Pb, edges with 5 Pb, and corners with 2 Pb and 4 Zn. Through its 6 F, Zn shares corners with 8 Pb and 4 Zn (Zn–F–Zn 150 to 180°).", "The relaxed crystal is itself among the listed phases, one from the Materials Project, and the Materials Project or the COD lists a sample in its space group.", "No moments survive from a start with parallel spins.", "The band gap is direct, at Γ.", "Its band edges weren't searched for again with spin–orbit coupling, so its gap with that may be too wide."]}, "run_times": {"relaxation_and_ground_state": ["The learned potential PET-MAD, first guess at the structure, which DFT may not use (36 atoms): 20 s on 4 vCPUs (AMD EPYC).", "r²SCAN single point, 2 runs (36 atoms, 16 k-points): 14 s and 26 s (spin-polarised) on 4 vCPUs (AMD EPYC).", "r²SCAN relaxation, 2 runs (36 atoms): 15 s (16 k-points, 7 steps) and 15 s (100 k-points, 2 steps) on 16 vCPUs (AMD EPYC).", "r²SCAN single point with band energies (36 atoms, 16 k-points, bands at 24 k-points): 14 s on 16 vCPUs (AMD EPYC).", "r²SCAN single point with band energies (36 atoms, 16 k-points, bands at 3 k-points): 15 s on 4 vCPUs (AMD EPYC).", "r²SCAN+SOC single point with band energies (36 atoms, 16 k-points, bands at 9 k-points): 26 s on 16 vCPUs (AMD EPYC).", "Together these used 24 vCPU-minutes."]}}